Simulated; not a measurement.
{"series": "Core levels after a step on hydroxylated monoclinic HfO₂(001), with 7.6 bridging OH per nm²: first HfL₄ binds at O–H and loses L as HL; and in this step H₂O replaces the grafted group's L with OH, releasing HL", "what_changes": "the ligand L", "about": "These values are gathered from the members' own records, and the series may have further members that aren't given here. A pair of members is compared in the methods that have both. The methods disagree on it if two put it in opposite orders, each by more than any stated margin, and it's otherwise too close to tell if one is within that margin. Signs are counted likewise. A percentage is null where the mean size is within the margin. Agreement between methods doesn't show that they're right.", "quantities": [{"quantity": "Hf 4f7/2 binding energy from the clean face's vacuum level, in eV", "methods_and_checks": ["Plane-wave PAW DFT in VASP 6.6.1, as the difference of total energies with and without a core hole, corrected on a surface for the hole's periodic images. Each functional takes the same structure, which r²SCAN+rVV10 in our DFT code relaxed, mostly from a learned potential's proposal. Each element's binding energies are tied to one measured line, so the functionals' agreement on their size shows little, and it's their changes between members that test them. The runs have a frozen core, and on our test molecules r²SCAN's 2p shifts of Al, Si, P and S were on average 6 to 7% larger than all-electron PySCF's, by up to 0.6 eV, and some metals' were off by as large a share or more. A small shift whose initial- and final-state parts nearly cancel can be off by a larger one. A member with unlike atoms of an element gives the sort that its note names. Unless the quantity names an element, that atom can be of another element from one member to the next, as the one that binds comes first. Outside metals each face has its own zero, its vacuum level, so a change of binding energy between faces includes that of their potentials, and spectra wouldn't show it as it stands. Members can differ in their site and coverage, and their own records have the known errors."], "members": [{"member": "Cl", "note": "4f7/2 of Hf in Cl2HHfO, bonded to O and 2 Cl, and to 3 O of the surface; its sort is unchecked against measurements", "r²SCAN": 21.89, "HSE06": 21.91, "PBEsol": 21.46}, {"member": "NEtMe", "note": "4f7/2 of Hf in C6H17HfN2O, bonded to 2 N and O, and to 3 O of the surface; its sort is unchecked against measurements", "r²SCAN": 20.82, "HSE06": 20.82, "PBEsol": 20.45}, {"member": "NMe₂", "note": "4f7/2 of Hf in C4H13HfN2O, bonded to 2 N and O, and to 3 O of the surface; its sort is unchecked against measurements", "r²SCAN": 20.78, "HSE06": 20.78, "PBEsol": 20.42}], "agreement": {"margin": 0.1, "all methods": {"on_each_member's_sign": {"agree": 3, "disagree": 0}, "on_each_pair's_order": {"agree": 2, "disagree": 0, "too_close_to_tell": 1}}, "HSE06 against r²SCAN": {"on_each_member's_sign": {"agree": 3, "disagree": 0}, "on_each_pair's_order": {"agree": 2, "disagree": 0, "too_close_to_tell": 1}, "mean_difference": 0.00667, "mean_absolute_difference_as_percent_of_the_mean_size": 0.0, "mean_absolute_difference_in_changes_between_members_as_percent_of_their_mean_size": 1.8}, "PBEsol against r²SCAN": {"on_each_member's_sign": {"agree": 3, "disagree": 0}, "on_each_pair's_order": {"agree": 2, "disagree": 0, "too_close_to_tell": 1}, "mean_difference": -0.387, "mean_absolute_difference_as_percent_of_the_mean_size": 1.8, "mean_absolute_difference_in_changes_between_members_as_percent_of_their_mean_size": 6.3}}}, {"quantity": "O 1s binding energy from the clean face's vacuum level, in eV", "methods_and_checks": ["Plane-wave PAW DFT in VASP 6.6.1, as the difference of total energies with and without a core hole, corrected on a surface for the hole's periodic images. Each functional takes the same structure, which r²SCAN+rVV10 in our DFT code relaxed, mostly from a learned potential's proposal. Each element's binding energies are tied to one measured line, so the functionals' agreement on their size shows little, and it's their changes between members that test them. The runs have a frozen core, and on our test molecules r²SCAN's 2p shifts of Al, Si, P and S were on average 6 to 7% larger than all-electron PySCF's, by up to 0.6 eV, and some metals' were off by as large a share or more. A small shift whose initial- and final-state parts nearly cancel can be off by a larger one. A member with unlike atoms of an element gives the sort that its note names. Unless the quantity names an element, that atom can be of another element from one member to the next, as the one that binds comes first. Outside metals each face has its own zero, its vacuum level, so a change of binding energy between faces includes that of their potentials, and spectra wouldn't show it as it stands. Members can differ in their site and coverage, and their own records have the known errors."], "members": [{"member": "Cl", "note": "1s of O in Cl2HHfO, bonded to H and Hf, and to Hf of the surface; its sort is unchecked against measurements", "r²SCAN": 537.23, "HSE06": 537.25, "PBEsol": 537.2}, {"member": "NEtMe", "note": "1s of O in C6H17HfN2O, bonded to H and Hf, and to Hf of the surface; its sort is unchecked against measurements", "r²SCAN": 536.93, "HSE06": 536.93, "PBEsol": 536.9}, {"member": "NMe₂", "note": "1s of O in C4H13HfN2O, bonded to H and Hf, and to Hf of the surface; its sort is unchecked against measurements", "r²SCAN": 536.93, "HSE06": 536.94, "PBEsol": 536.92}], "agreement": {"margin": 0.1, "all methods": {"on_each_member's_sign": {"agree": 3, "disagree": 0}, "on_each_pair's_order": {"agree": 2, "disagree": 0, "too_close_to_tell": 1}}, "HSE06 against r²SCAN": {"on_each_member's_sign": {"agree": 3, "disagree": 0}, "on_each_pair's_order": {"agree": 2, "disagree": 0, "too_close_to_tell": 1}, "mean_difference": 0.01, "mean_absolute_difference_as_percent_of_the_mean_size": 0.0, "mean_absolute_difference_in_changes_between_members_as_percent_of_their_mean_size": 6.7}, "PBEsol against r²SCAN": {"on_each_member's_sign": {"agree": 3, "disagree": 0}, "on_each_pair's_order": {"agree": 2, "disagree": 0, "too_close_to_tell": 1}, "mean_difference": -0.0233, "mean_absolute_difference_as_percent_of_the_mean_size": 0.0, "mean_absolute_difference_in_changes_between_members_as_percent_of_their_mean_size": 6.7}}}, {"quantity": "shift from the substrate's own line, of a surface atom that the species has changed, in eV", "methods_and_checks": ["Plane-wave PAW DFT in VASP 6.6.1, as the difference of total energies with and without a core hole, corrected on a surface for the hole's periodic images. Each functional takes the same structure, which r²SCAN+rVV10 in our DFT code relaxed, mostly from a learned potential's proposal. Each element's binding energies are tied to one measured line, so the functionals' agreement on their size shows little, and it's their changes between members that test them. The runs have a frozen core, and on our test molecules r²SCAN's 2p shifts of Al, Si, P and S were on average 6 to 7% larger than all-electron PySCF's, by up to 0.6 eV, and some metals' were off by as large a share or more. A small shift whose initial- and final-state parts nearly cancel can be off by a larger one. A member with unlike atoms of an element gives the sort that its note names. Unless the quantity names an element, that atom can be of another element from one member to the next, as the one that binds comes first. Outside metals each face has its own zero, its vacuum level, so a change of binding energy between faces includes that of their potentials, and spectra wouldn't show it as it stands. Members can differ in their site and coverage, and their own records have the known errors."], "members": [{"member": "Cl", "note": "1s of surface O bonded to 2 Hf, and to Hf of the species; its sort is unchecked against measurements", "r²SCAN": -0.19, "HSE06": -0.19, "PBEsol": -0.2}, {"member": "NEtMe", "note": "1s of surface O bonded to 2 Hf, and to Hf of the species; the mean of 1 at -0.51 and 1 at -0.04 in r²SCAN; its sort is unchecked against measurements", "r²SCAN": -0.28, "HSE06": -0.28, "PBEsol": -0.28}, {"member": "NMe₂", "note": "1s of surface O bonded to 2 Hf, and to Hf of the species; its sort is unchecked against measurements", "r²SCAN": -0.45, "HSE06": -0.46, "PBEsol": -0.45}], "agreement": {"margin": 0.1, "all methods": {"on_each_member's_sign": {"agree": 3, "disagree": 0}, "on_each_pair's_order": {"agree": 2, "disagree": 0, "too_close_to_tell": 1}}, "HSE06 against r²SCAN": {"on_each_member's_sign": {"agree": 3, "disagree": 0}, "on_each_pair's_order": {"agree": 2, "disagree": 0, "too_close_to_tell": 1}, "mean_difference": -0.00333, "mean_absolute_difference_as_percent_of_the_mean_size": 1.1, "mean_absolute_difference_in_changes_between_members_as_percent_of_their_mean_size": 3.8}, "PBEsol against r²SCAN": {"on_each_member's_sign": {"agree": 3, "disagree": 0}, "on_each_pair's_order": {"agree": 2, "disagree": 0, "too_close_to_tell": 1}, "mean_difference": -0.00333, "mean_absolute_difference_as_percent_of_the_mean_size": 1.1, "mean_absolute_difference_in_changes_between_members_as_percent_of_their_mean_size": 3.8}}}, {"quantity": "N 1s binding energy from the clean face's vacuum level, in eV", "methods_and_checks": ["Plane-wave PAW DFT in VASP 6.6.1, as the difference of total energies with and without a core hole, corrected on a surface for the hole's periodic images. Each functional takes the same structure, which r²SCAN+rVV10 in our DFT code relaxed, mostly from a learned potential's proposal. Each element's binding energies are tied to one measured line, so the functionals' agreement on their size shows little, and it's their changes between members that test them. The runs have a frozen core, and on our test molecules r²SCAN's 2p shifts of Al, Si, P and S were on average 6 to 7% larger than all-electron PySCF's, by up to 0.6 eV, and some metals' were off by as large a share or more. A small shift whose initial- and final-state parts nearly cancel can be off by a larger one. A member with unlike atoms of an element gives the sort that its note names. Unless the quantity names an element, that atom can be of another element from one member to the next, as the one that binds comes first. Outside metals each face has its own zero, its vacuum level, so a change of binding energy between faces includes that of their potentials, and spectra wouldn't show it as it stands. Members can differ in their site and coverage, and their own records have the known errors."], "members": [{"member": "NEtMe", "note": "1s of N in C6H17HfN2O, bonded to 2 C and Hf; its sort is unchecked against measurements", "r²SCAN": 402.26, "HSE06": 402.32, "PBEsol": 402.42}, {"member": "NMe₂", "note": "1s of N in C4H13HfN2O, bonded to 2 C and Hf; its sort is unchecked against measurements", "r²SCAN": 402.46, "HSE06": 402.5, "PBEsol": 402.61}], "agreement": {"margin": 0.1, "all methods": {"on_each_member's_sign": {"agree": 2, "disagree": 0}, "on_each_pair's_order": {"agree": 1, "disagree": 0}}, "HSE06 against r²SCAN": {"on_each_member's_sign": {"agree": 2, "disagree": 0}, "on_each_pair's_order": {"agree": 1, "disagree": 0}, "mean_difference": 0.05, "mean_absolute_difference_as_percent_of_the_mean_size": 0.0, "mean_absolute_difference_in_changes_between_members_as_percent_of_their_mean_size": 10.0}, "PBEsol against r²SCAN": {"on_each_member's_sign": {"agree": 2, "disagree": 0}, "on_each_pair's_order": {"agree": 1, "disagree": 0}, "mean_difference": 0.155, "mean_absolute_difference_as_percent_of_the_mean_size": 0.0, "mean_absolute_difference_in_changes_between_members_as_percent_of_their_mean_size": 5.0}}}, {"quantity": "C 1s binding energy from the clean face's vacuum level, in eV", "methods_and_checks": ["Plane-wave PAW DFT in VASP 6.6.1, as the difference of total energies with and without a core hole, corrected on a surface for the hole's periodic images. Each functional takes the same structure, which r²SCAN+rVV10 in our DFT code relaxed, mostly from a learned potential's proposal. Each element's binding energies are tied to one measured line, so the functionals' agreement on their size shows little, and it's their changes between members that test them. The runs have a frozen core, and on our test molecules r²SCAN's 2p shifts of Al, Si, P and S were on average 6 to 7% larger than all-electron PySCF's, by up to 0.6 eV, and some metals' were off by as large a share or more. A small shift whose initial- and final-state parts nearly cancel can be off by a larger one. A member with unlike atoms of an element gives the sort that its note names. Unless the quantity names an element, that atom can be of another element from one member to the next, as the one that binds comes first. Outside metals each face has its own zero, its vacuum level, so a change of binding energy between faces includes that of their potentials, and spectra wouldn't show it as it stands. Members can differ in their site and coverage, and their own records have the known errors."], "members": [{"member": "NEtMe", "note": "1s of C in C6H17HfN2O, bonded to 2 H, N and C; its sort is unchecked against measurements", "r²SCAN": 290.33, "HSE06": 290.38, "PBEsol": 290.32}, {"member": "NMe₂", "note": "1s of C in C4H13HfN2O, bonded to 3 H and N; its sort is unchecked against measurements", "r²SCAN": 290.55, "HSE06": 290.57, "PBEsol": 290.51}], "agreement": {"margin": 0.1, "all methods": {"on_each_member's_sign": {"agree": 2, "disagree": 0}, "on_each_pair's_order": {"agree": 1, "disagree": 0}}, "HSE06 against r²SCAN": {"on_each_member's_sign": {"agree": 2, "disagree": 0}, "on_each_pair's_order": {"agree": 1, "disagree": 0}, "mean_difference": 0.035, "mean_absolute_difference_as_percent_of_the_mean_size": 0.0, "mean_absolute_difference_in_changes_between_members_as_percent_of_their_mean_size": 13.6}, "PBEsol against r²SCAN": {"on_each_member's_sign": {"agree": 2, "disagree": 0}, "on_each_pair's_order": {"agree": 1, "disagree": 0}, "mean_difference": -0.025, "mean_absolute_difference_as_percent_of_the_mean_size": 0.0, "mean_absolute_difference_in_changes_between_members_as_percent_of_their_mean_size": 13.6}}}]}